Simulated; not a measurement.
{"material": "amorphous SiO₂/largely crystalline HfO₂ with an oxide layer of 50% Al and 50% Tm", "family": "dipole layers between amorphous silica and largely crystalline hafnia", "design": {"dopant": "Tm", "codopant": "Al", "share": 50}, "added_cations_1e14_per_cm2": {"Al": 3.63, "Tm": 3.63}, "method": "Learned potentials made this structure. NEP89 quenched the two films, and PET-MAD relaxed them, and then, with every mass set to 25 u, melted the middle of the stack at 5000 K, held it at 3200 K for 4.5 ps, cooled it to 1400 K in 9 ps and then to 100 K, and relaxed it. r²SCAN in our DFT code at 500 eV (PAW, Γ point, dipole correction) then relaxed it for up to 12 steps, towards 0.12 eV/Å. Atoms tagged 0 stayed where the potentials put them, and those tagged 2 moved as one body. The undoped stacks' and crystalline oxides' values were calculated beforehand in our DFT code, with the same PAW files. A threshold shift is the vacuum step of a blank, which is the same stack with a layer of HfO₂, less this stack's. The learned potential is poor for open 4f shells, so it melted Lu in place of Tm, and only the DFT relaxation tells the two apart. There Tm is trivalent, with its 4f electrons held in the core, so their levels are left out of the gap.", "check_against_measurements": "This method missed its check: for six elements, differences between mean shifts were 0.32 V off, where 0.25 was allowed and predicting no change gives 0.44. That supports a large change's direction, and not its size. The other quantities are unchecked. Measured with Al alone, in other stacks: +40 mV for each 10¹⁴/cm² (Suarez-Segovia et al., IEEE Electron Device Letters), and +0.12 V for 0.56 nm of its oxide (Zheng et al., IEEE Transactions on Electron Devices, 2022). No measured shift was compared for Tm.", "limits": "There is no silicon channel, gate metal or fixed charge, and the layer was put at the interface by hand. The potentials have no explicit long-range electrostatics. PET-MAD's energies favour large dipoles more than r²SCAN's do, so it probably exaggerates differences between layers. The slab's free faces can set its gap. The melt's height is fixed by an assumed volume for each oxide, which the added thickness mostly repeats.", "note": "This is one small glass. Its step scatters from glass to glass by 0.6 to 1.2 V, depending on the layer, so only the mean of many is a prediction. A state's shares are as our DFT code divides it among the atoms, and another division would give other shares.", "caution": "Some of these results are doubtful; see the notes after them.", "zero_of_the_shifts": "The blank only adds HfO₂ to HfO₂, which should shift nothing, yet its vacuum step lies 0.26 ± 0.05 V from that of the stack with no layer, for an unknown cause. So the zero of these shifts is unsure by about that much, and those from the blank were mostly more negative than the measured ones. This layer's mean shift is negative from the blank and positive from the stack with no layer, so the calculation doesn't show which way it moves a threshold.", "threshold_shift_of_all_cells_V": {"mean": -0.088, "standard_error": 0.086, "cells": 127, "mean_from_the_stack_with_no_layer": 0.173}, "r2SCAN": {"vacuum_step_hafnia_less_silica_eV": -2.025, "slab_gap_eV": 3.884, "highest_filled_state_shares": {"Si": 0.03, "O": 0.95, "Hf": 0.0, "Al": 0.0, "Tm": 0.02}, "lowest_empty_state_shares": {"Si": 0.0, "O": 0.46, "Hf": 0.49, "Al": 0.01, "Tm": 0.03}, "threshold_shift_V": 0.331, "largest_force_left_eV_per_angstrom": 0.078, "dopants": {"Al": {"effective_coordination_number": 4.11, "oxygen_bond_angstrom": 1.792, "share_of_its_oxygens_on_Si": 0.33, "share_of_its_oxygens_on_Hf": 0.58}, "Tm": {"effective_coordination_number": 4.45, "oxygen_bond_angstrom": 2.156, "share_of_its_oxygens_on_Si": 0.8, "share_of_its_oxygens_on_Hf": 0.33}}, "Si_O_Si_bridges": 42, "oxygens_on_one_Si": 13, "O_O_bonds": 0}, "structure_from_the_learned_potentials": {"cell_angstrom": [10.5, 10.5, 29.0], "elements": "Si O O O O O Si O O O O O Si Si O Si O O O Si O O O Si O Si Si Si O O Si Si O Si Si Si O O O Si Si O Si O O Si O O O O O Si O Si O O O O Si O Si O Si O O O O O O O O O O O O O O O Hf Hf O O O O O Hf Hf Hf Hf O O O O O O O Hf O Hf Hf O Hf O Hf Hf O O O O O Hf O O O O O O Hf O O O Hf O O Hf Hf O Hf O O Hf O Hf Hf O Hf O O O O O O Hf Hf Al Tm O O O O O O O O Al Al O Tm O Tm O Tm Al O", "tags": "11011111001111111000010010000111011000100000100000101010101000101110011111122212122121211121221121222221222111211212211212111112221221221112221111111111111111111111", "positions_angstrom": [[9.752, 0.881, 11.502], [1.77, 7.02, 12.364], [5.498, 1.942, 7.847], [5.607, 8.192, 12.048], [8.23, 1.401, 11.686], [5.163, 5.527, 9.902], [3.647, 6.061, 9.567], [1.061, 0.126, 14.786], [8.62, 5.064, 6.747], [3.021, 6.167, 8.053], [3.36, 1.22, 12.536], [6.853, 3.585, 10.882], [4.947, 8.536, 10.624], [6.925, 2.319, 11.914], [3.036, 4.778, 13.121], [6.407, 7.047, 12.924], [4.682, 4.102, 15.141], [2.45, 4.68, 5.844], [6.457, 4.384, 8.076], [3.416, 8.642, 6.308], [3.221, 0.674, 7.487], [7.867, 5.71, 9.465], [1.993, 8.897, 7.104], [6.089, 3.212, 7.024], [6.925, 5.956, 11.856], [8.752, 9.887, 7.369], [2.376, 6.126, 6.538], [6.188, 8.374, 7.859], [5.011, 3.895, 6.021], [3.722, 1.778, 9.956], [1.967, 5.431, 11.971], [4.23, 0.938, 11.248], [9.232, 0.253, 6.07], [6.684, 5.155, 10.478], [10.099, 0.798, 14.525], [0.744, 7.982, 7.63], [3.233, 3.182, 7.84], [9.786, 8.64, 7.542], [0.976, 7.774, 9.2], [7.53, 5.58, 7.863], [8.826, 3.444, 6.648], [0.48, 1.343, 7.687], [0.002, 1.269, 6.127], [3.533, 9.895, 5.278], [2.632, 5.25, 10.508], [3.462, 3.5, 6.24], [7.404, 2.807, 6.177], [4.726, 8.61, 7.241], [8.807, 0.345, 8.688], [3.287, 2.171, 5.333], [7.54, 7.581, 13.89], [3.953, 1.818, 8.388], [9.012, 10.169, 14.788], [2.821, 0.724, 5.88], [0.682, 4.524, 12.104], [9.991, 2.781, 5.72], [5.755, 1.284, 11.524], [9.069, 2.975, 8.19], [4.018, 5.379, 14.284], [6.768, 6.92, 7.441], [9.789, 1.638, 8.747], [0.836, 6.633, 6.7], [2.487, 0.492, 13.801], [7.237, 9.408, 7.195], [3.691, 7.588, 10.179], [10.338, 1.782, 10.255], [2.079, 9.689, 12.772], [3.229, 7.18, 5.627], [1.272, 0.677, 5.366], [5.198, 6.327, 13.786], [6.754, 2.781, 13.456], [6.081, 8.546, 9.468], [1.593, 7.151, 18.072], [9.262, 5.543, 20.009], [0.899, 1.826, 19.271], [10.116, 5.382, 23.673], [2.059, 5.388, 23.712], [7.627, 3.64, 21.904], [4.936, 0.064, 19.432], [0.911, 0.133, 23.293], [2.198, 3.991, 16.55], [10.154, 3.632, 21.716], [2.06, 8.882, 23.713], [4.294, 5.354, 20.107], [4.861, 5.394, 23.654], [10.213, 0.289, 19.61], [3.492, 8.887, 22.178], [10.1, 3.759, 19.58], [2.459, 2.91, 18.472], [0.87, 9.271, 19.1], [4.862, 1.894, 23.656], [0.583, 7.51, 15.336], [10.153, 7.134, 21.716], [4.902, 7.139, 21.696], [6.294, 0.042, 17.822], [3.688, 9.719, 17.772], [8.744, 5.39, 22.2], [4.411, 3.657, 17.918], [8.744, 1.89, 22.2], [0.912, 7.135, 23.295], [7.629, 7.142, 21.905], [6.152, 0.142, 23.288], [4.861, 8.891, 23.652], [1.319, 5.844, 16.425], [0.913, 3.634, 23.295], [2.373, 0.134, 21.895], [4.901, 3.637, 21.7], [10.424, 1.411, 12.939], [10.122, 9.85, 11.299], [2.438, 2.134, 14.455], [6.154, 3.641, 23.287], [2.813, 1.547, 17.031], [1.401, 4.405, 19.229], [7.301, 5.392, 23.717], [6.213, 1.694, 19.672], [2.376, 3.637, 21.898], [10.116, 8.89, 23.672], [9.046, 4.089, 16.18], [0.049, 4.858, 15.069], [2.063, 1.883, 23.712], [8.931, 8.796, 19.976], [6.154, 7.142, 23.285], [8.88, 1.974, 20.083], [6.088, 9.0, 19.887], [6.088, 5.367, 17.35], [7.607, 1.862, 18.187], [6.882, 4.106, 18.73], [3.493, 1.887, 22.181], [7.304, 1.893, 23.722], [7.625, 0.143, 21.906], [5.248, 3.513, 19.708], [7.301, 8.893, 23.718], [3.492, 5.389, 22.18], [5.009, 7.169, 19.555], [2.373, 7.137, 21.893], [8.743, 8.893, 22.199], [6.826, 6.931, 18.57], [3.021, 6.317, 15.176], [3.685, 1.946, 19.929], [4.9, 0.14, 21.699], [10.121, 1.884, 23.669], [10.152, 0.13, 21.713], [10.116, 7.13, 18.925], [7.581, 8.989, 18.485], [3.385, 2.813, 15.811], [0.813, 3.35, 13.779], [4.53, 6.596, 17.699], [4.105, 9.906, 10.732], [9.01, 7.995, 17.427], [3.554, 8.697, 19.975], [9.299, 3.048, 17.852], [10.085, 5.54, 17.511], [9.843, 2.301, 15.153], [4.848, 1.623, 15.652], [2.418, 8.686, 18.575], [3.869, 0.292, 16.365], [8.811, 0.215, 18.142], [9.043, 8.13, 15.222], [7.569, 5.457, 16.059], [1.351, 8.689, 10.993], [7.242, 2.788, 16.317], [2.213, 8.177, 14.238], [6.055, 2.707, 15.019], [3.439, 10.013, 14.852]]}, "structure_after_r2SCAN": {"cell_angstrom": [10.5, 10.5, 29.0], "elements": "Si O O O O O Si O O O O O Si Si O Si O O O Si O O O Si O Si Si Si O O Si Si O Si Si Si O O O Si Si O Si O O Si O O O O O Si O Si O O O O Si O Si O Si O O O O O O O O O O O O O O O Hf Hf O O O O O Hf Hf Hf Hf O O O O O O O Hf O Hf Hf O Hf O Hf Hf O O O O O Hf O O O O O O Hf O O O Hf O O Hf Hf O Hf O O Hf O Hf Hf O Hf O O O O O O Hf Hf Al Tm O O O O O O O O Al Al O Tm O Tm O Tm Al O", "tags": "11011111001111111000010010000111011000100000100000101010101000101110011111122212122121211121221121222221222111211212211212111112221221221112221111111111111111111111", "positions_angstrom": [[9.702, 0.891, 11.48], [1.769, 7.095, 12.331], [5.498, 1.942, 7.847], [5.552, 8.23, 12.021], [8.188, 1.434, 11.635], [5.132, 5.533, 9.89], [3.622, 6.066, 9.561], [0.961, 0.176, 14.807], [8.62, 5.064, 6.747], [3.021, 6.167, 8.053], [3.328, 1.238, 12.545], [6.784, 3.587, 10.844], [4.899, 8.563, 10.596], [6.866, 2.322, 11.866], [2.91, 4.798, 13.09], [6.309, 7.064, 12.891], [4.572, 4.151, 15.087], [2.45, 4.68, 5.844], [6.457, 4.384, 8.076], [3.416, 8.642, 6.308], [3.221, 0.674, 7.487], [7.846, 5.718, 9.47], [1.993, 8.897, 7.104], [6.089, 3.212, 7.024], [6.862, 5.96, 11.856], [8.752, 9.887, 7.369], [2.376, 6.126, 6.538], [6.188, 8.374, 7.859], [5.011, 3.895, 6.021], [3.692, 1.782, 9.953], [1.887, 5.504, 11.932], [4.182, 0.944, 11.25], [9.232, 0.253, 6.07], [6.648, 5.163, 10.465], [10.003, 0.842, 14.515], [0.744, 7.982, 7.63], [3.233, 3.182, 7.84], [9.786, 8.64, 7.542], [0.963, 7.756, 9.194], [7.53, 5.58, 7.863], [8.826, 3.444, 6.648], [0.48, 1.343, 7.687], [0.002, 1.269, 6.127], [3.533, 9.895, 5.278], [2.59, 5.271, 10.498], [3.462, 3.5, 6.24], [7.404, 2.807, 6.177], [4.726, 8.61, 7.241], [8.807, 0.345, 8.688], [3.287, 2.171, 5.333], [7.412, 7.611, 13.88], [3.953, 1.818, 8.388], [8.91, 10.211, 14.757], [2.821, 0.724, 5.88], [0.551, 4.673, 12.069], [9.991, 2.781, 5.72], [5.72, 1.251, 11.491], [9.069, 2.975, 8.19], [3.895, 5.42, 14.237], [6.768, 6.92, 7.441], [9.789, 1.638, 8.747], [0.836, 6.633, 6.7], [2.385, 0.554, 13.79], [7.237, 9.408, 7.195], [3.666, 7.598, 10.151], [10.338, 1.789, 10.255], [1.95, 9.772, 12.769], [3.229, 7.18, 5.627], [1.272, 0.677, 5.366], [5.06, 6.371, 13.716], [6.677, 2.808, 13.397], [6.053, 8.582, 9.462], [1.442, 7.176, 18.03], [9.116, 5.559, 19.953], [0.755, 1.828, 19.16], [9.989, 5.402, 23.598], [1.932, 5.408, 23.637], [7.5, 3.66, 21.829], [4.773, 0.091, 19.354], [0.784, 0.152, 23.217], [2.071, 4.007, 16.482], [10.026, 3.652, 21.64], [1.933, 8.901, 23.637], [4.141, 5.367, 20.033], [4.734, 5.414, 23.578], [10.049, 0.316, 19.528], [3.364, 8.907, 22.102], [9.956, 3.784, 19.494], [2.317, 2.923, 18.394], [0.703, 9.274, 19.073], [4.735, 1.913, 23.58], [0.496, 7.547, 15.317], [10.026, 7.154, 21.641], [4.775, 7.159, 21.62], [6.086, 0.066, 17.712], [3.517, 9.742, 17.719], [8.617, 5.41, 22.125], [4.293, 3.682, 17.84], [8.617, 1.91, 22.124], [0.784, 7.154, 23.219], [7.502, 7.162, 21.829], [6.025, 0.162, 23.212], [4.734, 8.911, 23.576], [1.187, 5.864, 16.384], [0.786, 3.653, 23.219], [2.246, 0.154, 21.819], [4.774, 3.657, 21.624], [10.353, 1.428, 12.922], [10.069, 9.865, 11.264], [2.304, 2.187, 14.399], [6.027, 3.661, 23.212], [2.743, 1.574, 16.972], [1.26, 4.423, 19.145], [7.174, 5.412, 23.642], [6.065, 1.706, 19.585], [2.249, 3.657, 21.822], [9.989, 8.91, 23.596], [8.907, 4.142, 16.13], [-0.089, 4.913, 15.026], [1.936, 1.903, 23.636], [8.762, 8.819, 19.911], [6.027, 7.161, 23.209], [8.739, 1.991, 20.014], [5.924, 9.03, 19.802], [5.924, 5.368, 17.273], [7.45, 1.891, 18.102], [6.743, 4.137, 18.675], [3.366, 1.906, 22.105], [7.177, 1.913, 23.647], [7.498, 0.163, 21.83], [5.114, 3.535, 19.632], [7.174, 8.913, 23.642], [3.365, 5.409, 22.104], [4.842, 7.185, 19.465], [2.246, 7.157, 21.817], [8.616, 8.912, 22.123], [6.651, 6.951, 18.495], [2.898, 6.338, 15.14], [3.541, 1.972, 19.861], [4.773, 0.16, 21.623], [9.994, 1.904, 23.593], [10.025, 0.15, 21.638], [9.971, 7.162, 18.882], [7.413, 9.006, 18.418], [3.275, 2.844, 15.749], [0.674, 3.416, 13.703], [4.361, 6.595, 17.622], [4.009, 9.908, 10.732], [8.865, 8.014, 17.382], [3.391, 8.711, 19.912], [9.145, 3.066, 17.785], [9.942, 5.552, 17.476], [9.711, 2.351, 15.111], [4.735, 1.673, 15.561], [2.252, 8.714, 18.52], [3.826, 0.325, 16.328], [8.631, 0.233, 18.08], [8.948, 8.149, 15.182], [7.417, 5.491, 15.999], [1.366, 8.765, 10.942], [7.092, 2.835, 16.259], [2.131, 8.243, 14.228], [5.937, 2.749, 14.937], [3.347, 10.065, 14.823]]}, "notes_on_the_results": {"known_limit": "Where our DFT code holds a lanthanide's 4f shell in the core, it uses pslibrary's PAW files with an added f projector. That projector was set by agreement with VASP, so a repeat in VASP isn't wholly independent. "}, "run_times": ["melt and quench of 2 cells with the learned potential PET-MAD, 64 runs (164 atoms): 3,037 to 5,929 s each on 4 vCPUs (AMD EPYC, Intel Xeon).", "r²SCAN relaxation in our DFT code, 127 runs (164 atoms): 94 to 840 s each on 16 vCPUs (AMD EPYC, Intel Xeon).", "HSE06 single point in our DFT code, 4 runs (164 atoms): 530 to 1,198 s each on 16 vCPUs (AMD EPYC, Intel Xeon)."]}